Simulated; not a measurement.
{"formula": "SrMg2Au2", "space_group": "I4/mmm", "property": "relaxed structure and formation energy", "method": {"name": "r²SCAN", "program": "our DFT code", "known_error": "On alloys and other crystals with few anions or none in our tests, it missed measured formation enthalpies by 0.05 eV per atom and volumes by 1.5% on average. Its competing phases and elements may have used one too. Put on one zero, their energies agreed within 0.13 meV per atom in nine of ten, but about one magnetic run in fifty ended in another state."}, "notes": ["A learned potential took the relaxation's first steps, and DFT finished it. No distortion of lower symmetry was looked for, except any that an order of spins or orbitals brings, so the crystal may be unstable against one.", "The values with spin–orbit coupling rest on a further run, with no atom moved. All the others leave it out. In our tests on six compounds, our DFT code and VASP differed by 0.01 eV per atom on average in the coupling's effect on the formation energy.", "The hull is built from a list of measured and predicted phases of these elements, in the same method. Most of those were relaxed by a learned potential and then loosely by DFT, which in a few left the potential's cell as it was.", "In our tests the cohesive energies of 22 transition metals missed by 0.4 eV per atom on average, and a compound carries its elements' errors in proportion.", "The states at the Fermi level are averaged over about 0.1 eV.", "The formation energy is relative to fcc Sr (ferromagnetic in r²SCAN, unlike the real metal; the moments lower that metal by about 8 meV per Sr atom), hcp Mg and fcc Au.", "Our list of phases has no other structure of this formula, so none was compared."], "values": {"formation_energy_eV_per_atom": -0.665, "energy_above_hull_meV_per_atom": 0, "cohesive_energy_eV_per_atom": 3.08, "band_gap_eV": 0.0, "states_at_fermi_level_per_eV_per_atom": 0.51, "unenhanced_sommerfeld_coefficient_mJ_per_K2_per_mol_of_atoms": 1.21, "density_g_per_cm3": 7.45, "volume_Å3_per_atom": 23.65, "magnetic_order": "none", "formation_energy_with_spin_orbit_eV_per_atom": -0.681, "band_gap_with_spin_orbit_eV": 0.0, "states_at_fermi_level_with_spin_orbit_per_eV_per_atom": 0.47, "dimensions_of_bonding": 3, "is_polar": false, "nearest_neighbours_Å": {"Mg–Au": 2.76, "Sr–Au": 3.4}, "neighbours": {"Sr": "8 Au at 3.40 Å and 8 Mg at 3.79 Å", "Mg": "4 Au at 2.76 Å, 4 Mg at 3.09 Å and 4 Sr at 3.79 Å [distorted cuboctahedron]", "Au": "4 Mg at 2.76 Å, 1 Au at 2.83 Å and 4 Sr at 3.40 Å"}, "lowest_mixture_of_other_formulas": [{"formula": "Sr2Mg12Au7", "space_group": "P-6", "share_of_atoms": 0.6, "formation_energy_eV_per_atom": -0.567, "structure_is_from": "Alexandria"}, {"formula": "SrMgAu2", "space_group": "Pnma", "share_of_atoms": 0.229, "formation_energy_eV_per_atom": -0.725, "structure_is_by_analogy": true}, {"formula": "SrAu", "space_group": "P2_1/m", "share_of_atoms": 0.171, "formation_energy_eV_per_atom": -0.822, "structure_is_from": "the Materials Project"}], "energy_above_that_mixture_meV_per_atom": -17}, "structure": {"cell": {"a": 4.369, "c": 12.386}, "sites": [["Sr", "2a", 0, 0, 0], ["Mg", "4d", 0, 0.5, 0.25], ["Au", "4e", 0, 0, 0.3857]], "relaxed_in": "r²SCAN", "before_relaxation": {"source": "a calculated one from the Open Quantum Materials Database", "space_group": "I4/mmm", "cell": {"a": 4.42, "c": 12.292}, "sites": [["Sr", "2a", 0, 0, 0], ["Mg", "4d", 0, 0.5, 0.25], ["Au", "4e", 0, 0, 0.3852]]}}, "notes_on_the_results": {"notes": ["The relaxed crystal is itself among the listed phases, one from OQMD.", "No lower state came from starting with parallel spins."]}, "run_times": {"relaxation_and_ground_state": ["The learned potential PET-MAD, first guess at the structure, which DFT may not use (5 atoms): 12 s on 4 vCPUs (AMD EPYC).", "Our DFT code, r²SCAN single point, 5 runs (5 atoms): from 7 s (75 k-points, spin-polarised) to 10 s (800 k-points) on 4 vCPUs (AMD EPYC), summing to 41 s.", "Our DFT code, r²SCAN relaxation (5 atoms, 400 k-points, 5 steps): 13 s on 4 vCPUs (AMD EPYC).", "Our DFT code, r²SCAN single point with band energies (5 atoms, 400 k-points, bands at 172 k-points): 15 s on 4 vCPUs (AMD EPYC).", "Our DFT code, r²SCAN single point with density of states (5 atoms, 147 k-points, 1,176-point k-mesh for the density of states): 11 s on 4 vCPUs (AMD EPYC).", "Our DFT code, r²SCAN+SOC single point with density of states (5 atoms, 147 k-points, 1,176-point k-mesh for the density of states): 9 s on 16 vCPUs (AMD EPYC).", "Together these used 8.5 vCPU-minutes."]}}